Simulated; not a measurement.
{"material": "amorphous N₃₈H₃₂Si₃₀ at 2.522 g/cm³", "nominal_atomic_percent": {"H": 32.0, "N": 38.0, "Si": 30.0}, "how_its_cells_were_made": "Learned potentials (NEPs) cooled 6 melts of about 130 atoms (starting temperature 4000 K) at 8.8 to 35 K/ps, at the stated density. Of several coolings of each, the amorphous one of lowest energy was annealed by the learned potential PET-MAD. The amorphous ones were 1 from NEP89 and 5 from the NEP fitted to PBEsol. VASP, in r²SCAN+rVV10 without spin, then relaxed each glass's atoms at 0 K. Springs hindered gas molecules from forming while it was hot. The density is an input. So fast a quench leaves far more dangling bonds than a real film has, and the composition may really crystallise or unmix.", "cell": "Number 4 of 6. One cell's values scatter about the glass's.", "atoms_in_the_cell": {"H": 42, "N": 50, "Si": 39}, "structure": {"method": "A learned potential's quench, last relaxed in r²SCAN+rVV10 by our DFT code.", "cubic_cell_side_angstrom": 10.657, "positions_angstrom": {"H": [[7.97, 6.15, 2.1], [7.82, 9.98, 7.75], [5.48, 2.37, 10.53], [1.61, 2.32, 1.36], [6.2, 9.87, 2.37], [8.99, 6.04, 5.21], [2.21, 4.8, 5.68], [0.57, 9.63, 3.62], [4.88, 0.68, 1.05], [5.57, 1.8, 2.9], [10.07, 7.87, 5.7], [3.04, 0.79, 2.19], [0.11, 0.99, 10.64], [0.86, 9.03, 1.46], [7.86, 8.78, 2.61], [3.13, 10.41, 10.09], [0.42, 6.15, 4.24], [1.8, 9.93, 0.47], [6.64, 6.34, 1.2], [7.27, 0.18, 3.65], [7.87, 7.53, 4.04], [1.86, 7.01, 7.37], [7.08, 0.66, 10.45], [3.17, 5.87, 8.3], [8.28, 3.19, 3.72], [2.45, 7.93, 5.08], [7.16, 3.01, 5.33], [0.58, 9.24, 9.62], [8.92, 9.63, 4.71], [7.14, 3.93, 3.18], [1.42, 0.82, 9.06], [9.08, 5.04, 3.51], [2.58, 6.52, 3.45], [7.23, 2.14, 7.72], [8.05, 0.83, 5.96], [4.41, 7.4, 8.89], [9.75, 10.02, 8.05], [10.54, 7.74, 2.91], [10.26, 1.69, 8.61], [9.82, 2.77, 1.0], [8.77, 1.38, 9.98], [10.26, 5.65, 6.2]], "N": [[5.92, 8.85, 5.7], [9.54, 3.16, 6.69], [6.85, 7.1, 9.33], [4.98, 2.24, 3.61], [2.02, 10.57, 6.73], [5.15, 5.01, 4.19], [0.42, 5.12, 1.86], [0.44, 3.54, 4.31], [5.15, 0.93, 6.1], [2.41, 5.19, 8.21], [2.54, 1.66, 4.68], [4.68, 6.67, 0.6], [1.55, 2.79, 7.34], [3.65, 9.08, 1.63], [9.45, 9.66, 7.15], [9.61, 7.44, 8.49], [6.84, 10.07, 8.03], [3.72, 1.62, 8.38], [5.15, 4.07, 1.53], [8.69, 2.32, 4.05], [1.31, 9.95, 1.36], [2.78, 3.89, 2.95], [4.31, 3.66, 6.6], [10.55, 0.95, 5.32], [7.01, 5.83, 2.01], [9.03, 6.13, 0.1], [5.04, 7.59, 3.3], [7.41, 2.06, 1.74], [7.04, 3.88, 5.85], [4.2, 9.56, 7.84], [7.72, 3.72, 10.62], [7.35, 6.81, 4.54], [2.66, 6.53, 2.44], [9.26, 5.78, 6.15], [8.63, 8.95, 0.0], [1.51, 9.82, 3.94], [7.95, 4.82, 8.34], [5.74, 9.15, 10.62], [0.97, 6.7, 10.25], [1.7, 7.94, 7.76], [5.38, 4.72, 9.44], [10.59, 4.22, 9.26], [5.99, 6.09, 6.82], [6.37, 2.35, 8.19], [3.3, 8.13, 5.61], [10.16, 7.83, 1.97], [4.12, 10.19, 3.95], [1.04, 1.97, 2.13], [2.69, 4.67, 0.23], [9.39, 0.11, 2.12]], "Si": [[8.96, 4.77, 9.74], [1.49, 5.14, 9.66], [9.98, 2.53, 5.13], [2.8, 9.03, 7.02], [8.93, 9.08, 1.62], [8.17, 1.1, 2.96], [9.16, 7.92, 6.89], [2.14, 5.02, 1.83], [3.97, 7.47, 1.95], [6.45, 5.71, 8.44], [6.24, 3.23, 9.63], [4.48, 3.8, 3.11], [10.49, 6.49, 0.92], [6.09, 6.29, 3.52], [8.55, 2.24, 0.49], [2.74, 10.11, 2.7], [1.74, 2.68, 3.55], [4.43, 5.0, 0.22], [6.92, 7.47, 6.11], [6.89, 3.84, 1.73], [2.14, 1.25, 7.85], [2.63, 4.09, 6.9], [0.21, 0.67, 1.42], [4.18, 0.12, 9.13], [8.47, 7.54, 9.82], [0.55, 7.89, 9.03], [8.39, 4.4, 6.74], [5.57, 10.03, 6.88], [5.53, 4.68, 5.84], [5.36, 7.65, 9.99], [9.22, 10.61, 5.79], [4.23, 1.08, 4.62], [6.33, 10.42, 9.61], [10.64, 2.97, 8.01], [10.55, 4.96, 3.51], [4.92, 2.17, 7.28], [5.14, 9.91, 1.38], [1.49, 0.36, 5.19], [4.61, 8.68, 4.6]]}}, "density": {"method": "It's an input.", "g_per_cm3": 2.52}, "pressure": {"method": "The static pressure at that density, in r²SCAN+rVV10 by our DFT code.", "known_error": "It was within 1.5 GPa of VASP's in 19 films. It depends on the quench, and isn't a prediction of a deposited film's stress.", "gpa": 4.4}, "thermal_conductivity": {"method": "Calculated by the harmonic theory of Allen and Feldman, in r²SCAN+rVV10 without spin, by our plane-wave PAW DFT code. That relaxed the cell's atoms again at its volume, to 0.003 eV/Å, and found its force constants by perturbation theory, at 500 eV and the k-point (¼, ¼, ¼). They were interpolated to 4×4×4 wavevectors, with the long-ranged forces of the Born charges. A mode's diffusivity sums its couplings to the others by the heat flux, and we gave that sum's delta function a Gaussian's standard deviation of 1.8 meV, which is four spacings of the lower half of the modes. The modes have Bose–Einstein statistics, and the structure is frozen at every temperature. Anharmonicity, the long free paths of sound waves, any electrons' heat and a film's interfaces are left out.", "known_error": "It failed its check, and can read far too low. For 17 films of silicon nitride, silicon and carbon at room temperature, it gave a median 0.7 of the measured value, and 0.4 to 1.0 for eight in ten. It told them apart no better than one constant does. Hydrogenated silicon came out at a third of the measured value, and a bulk diamond-like carbon at under a tenth. Three carbon films read 0.8 to 1.5 at room temperature, and 0.4 to 0.9 at 100 K.", "cautions": ["Some of these results are doubtful; see the notes after them."], "at_300_k_w_per_m_k": 1.0, "along_x_y_and_z_at_300_k_w_per_m_k": [1.02, 1.02, 0.955], "by_temperature_w_per_m_k": {"100 K": 0.394, "150 K": 0.611, "200 K": 0.776, "250 K": 0.902, "300 K": 1.0, "400 K": 1.14, "500 K": 1.22, "600 K": 1.28}, "notes_on_the_results": {"cautions": ["In this cell, halving or doubling the Gaussian changes the value at 100 K by 11%."]}}, "dielectric_response": {"method": "Perturbation theory in r²SCAN+rVV10 by our DFT code, on a shifted 2×2×2 mesh, with the ions' part from the harmonic modes at Γ. One soft mode can dominate that part in a cell.", "known_error": "These weren't checked against measurements, and defect levels in a quenched cell's gap can inflate them. In 16 cells the electronic constant was a median 7% above that of a method in VASP, and the static one 11%.", "electronic_dielectric_constant": 3.81, "static_dielectric_constant": 7.46, "mean_born_charges_e": {"H": -0.06, "N": -2.26, "Si": 2.96}}, "run_times": ["r²SCAN+rVV10 relaxation, perturbation theory with a field and Allen–Feldman sums in our DFT code (131 atoms): 837 s on 16 vCPUs (AMD EPYC)."]}